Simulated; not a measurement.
{"formula": "Ge8Te7Se", "space_group": "R3m", "property": "surface energy and band edges", "of": {"face": "(1 0 -1 4)", "terminations": ["3 Te, with 4 Ge at 0.26 Å beneath it as cut", "Se, with 4 Ge at 1.76 Å beneath it as cut"]}, "method": {"name": "r²SCAN+rVV10 on a slab", "program": "dft"}, "notes": ["The cut breaks 14.1 Ge–Te (2.79 to 3.22 Å) and 1.0 Ge–Se (2.62 Å) bonds per nm², besides 3.0 Ge–Se (3.30 Å) contacts, for the two new faces together.", "The slab's two sides differ, so its energy and stress are their means, and any pair of numbers is in the order of the terminations.", "The slab is bare and stoichiometric. A learned potential (PET-OMat) chose its cut.", "The values leave out spin–orbit coupling."], "caution": "Some of these results are doubtful; see the notes after them.", "values": {"mean_surface_energy_J_per_m2": null, "ionisation_energy_eV": null, "electron_affinity_eV": null}, "structure": {"cell": {"a": 8.284, "c": 21.624}, "sites": [["Ge", "3a", 0, 0, 0], ["Ge", "3a", 0, 0, 0.4993], ["Ge", "9b", 0.1585, 0.8415, 0.8318], ["Ge", "9b", 0.1654, 0.8346, 0.334], ["Te", "3a", 0, 0, 0.2663], ["Te", "9b", 0.1665, 0.8335, 0.0991], ["Te", "9b", 0.1666, 0.8334, 0.5991], ["Se", "3a", 0, 0, 0.7716]], "relaxed_in": "r²SCAN+rVV10", "starting_structure": "an ordered model of a disordered alloy, made by putting other elements into a structure from the Materials Project or the Crystallography Open Database and relaxing it with the learned potential PET-OMat", "slab": {"atoms": 80, "thickness_A": 21.6, "surface_cell": {"a": 8.28, "b": 11.98, "gamma": 90.0}}}, "ground_state": {"method": "r²SCAN+rVV10", "program": "dft", "energy_above_hull_meV_per_atom": 37, "magnetic_order": "none"}, "notes_on_the_results": {"notes": ["As cut, the slab has an electric field inside, from a polar cut or from charge that passes between its sides, and it wasn't relaxed. Another termination of this face needn't have one. Such a field tilts a slab's levels, and makes its energy depend on its thickness. So its figures are unreliable, and none is given as a value.", "The remaining notes are on the crystal's structure and ground state.", "In r²SCAN+rVV10, a gap as narrow as this crystal's is often half the real one, or less."], "on_the_method": {"known_error": "None applies, since it gives no value."}}, "run_times": {"this_property": ["The learned potential PET-OMat, first guess at the structure, which DFT may not use (16 atoms): 11 s on 4 vCPUs (Intel Xeon).", "The learned potential PET-OMat, screening and relaxations of candidate slabs, 6 runs (at most 128 atoms): from 51 s (1 face) to 4.7 min (12 faces) on 16 vCPUs, summing to 10 min.", "r²SCAN+rVV10 single point, 27 runs: from 20 s (48 atoms, 4 k-points, cell with vacuum) to 6.2 min (80 atoms, 35 k-points, cell with vacuum) on 16 vCPUs (AMD EPYC), summing to 39 min.", "r²SCAN+rVV10 single point, 7 runs (16 atoms): from 35 s (80 k-points) to 3.5 min (441 k-points) on 4 vCPUs, summing to 9.7 min.", "r²SCAN+rVV10 relaxation in a fixed cell, 3 runs (6 k-points, cell with vacuum): from 55 s (48 atoms, 5 steps) to 2.5 min (80 atoms, 6 steps) on 16 vCPUs (AMD EPYC), summing to 5.5 min.", "r²SCAN+rVV10 relaxation in a fixed cell (48 atoms, 6 k-points, cell with vacuum, 5 steps): 5 s on one H100 GPU.", "r²SCAN+rVV10 single point with band energies, 2 runs (80 atoms, 12 k-points, bands at 17 k-points, cell with vacuum): 4.4 to 4.5 min each on 16 vCPUs (AMD EPYC).", "r²SCAN+rVV10 single point with band energies, 2 runs (16 atoms, bands at 1 k-point): 18 s (50 k-points) and 22 s (4×4×4 k-mesh) on 4 vCPUs (AMD EPYC).", "HSE06 single point with band energies (16 atoms, 50 k-points, bands at 3 k-points): 1.8 min on 16 vCPUs (AMD EPYC).", "HSE06 single point, 2 runs (48 atoms, 4 k-points, cell with vacuum): 31 to 33 min each on 32 vCPUs (AMD EPYC).", "Together these used 52 vCPU-hours and 5 s of an H100.", "These runs were for 12 cuts of its faces together."]}}